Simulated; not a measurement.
{"material": "amorphous Hf₀.₉Si₀.₁O₂ on monolayer WSe₂", "family": "amorphous insulators on monolayer channels", "design": {"channel": "WSe2", "host": "Hf", "guest": "Si", "share": 0.1, "nitrogen": 0}, "what": "one periodic stack of amorphous Hf₀.₉Si₀.₁O₂ and monolayer WSe₂, with two interfaces", "formula": "Hf36W12H8O84Se24Si4", "method": "A stack is periodic, with one perfect trigonal prismatic sheet of 12 formula units between the two faces of a film of the insulator. The film was melted and quenched alone by the learned potential PET-MAD, with every mass set to 25 u, and four hydrogens on each face, which extra anions balance (two H₂O in an oxide). Restraints kept it within 21 Å, the anions apart, and each hydrogen on an anion near its face. That potential, with D3's dispersion, laid the sheet on the film and set the stack's height. Then r²SCAN+rVV10 relaxed its atoms for up to about eight steps at Γ, and r²SCAN at one other k-point lined up the sheet and the film's middle by the potentials at their atoms. The insulator's edges are medians over 6 cells of the glass alone, which PET-MAD quenched and r²SCAN relaxed. They are from PBE0 with 1/ε∞ of exact exchange, in one snapshot of PET-MAD's zero-point and 300 K vibrations. The sheet is cut from the 2H crystal, as r²SCAN+rVV10 relaxes that. Its edges are the free sheet's in HSE06, each moved as spin–orbit coupling moves r²SCAN's. The code is our DFT code, but for the crystal, the spin–orbit shifts and the glass's ε∞, which are VASP's.", "check_against_measurements": {"summary": "This method failed its check, against 20 barriers for holes by photoemission on MoS₂ and WS₂ of one or more layers. A change of insulator was 1.31 eV off (root mean square), where 0.5 was allowed and predicting no change gives 1.28. The values were 1.0 eV off, and the worst, one each of TiO₂ and ZnO, 2.5 eV. Three changes of channel on silica were 0.95 eV off, against 0.57. Six conduction edges by internal photoemission were from 0.4 eV too low to 1.4 eV too high. These figures are from before hydrogen was tethered to the anions in the melt. The channel's gap, which the barrier for electrons subtracts, is unchecked, as are the density, the permittivity and the bonds.", "properties": {}}, "caveats": ["The barriers rest on the dipoles of the film's faces, which the potential and the assumed amount of hydrogen set, and the standard errors leave that out. The potential feels no long-range field, and nothing keeps a film unpolarised. So a stack's barriers are for the film's middle, between faces whose own can differ by 2 eV. An insulator that is grown on a sheet may meet it quite differently, and its screening of the sheet's gap isn't included.", "A stack has a gap if r²SCAN gives it over 0.3 eV at its one k-point. The others are averaged in, and the mean is unsound if they are the majority.", "By our own rule, a cell is partly crystallised if its cations' strongest Bragg peak is over half a perfect crystal's. Glassy ones have 0.15 to 0.4 of it, and some lie between.", "The hybrid's gaps of these glasses can miss those of real films by about 2 eV either way. Silica's is 9.9 eV against a measured 8.9 (Afanas'ev and Stesmans, 2000).", "The quick quench leaves defects in some films, such as molecules of water, or silicon with under four anions."], "this_stack": {"electron_barrier_ev": 2.046, "hole_barrier_ev": 2.669, "r2scan_gap_at_one_k_point_ev": 2.295}, "mean_of_all_stacks": {"electron_barrier_ev": 1.733, "hole_barrier_ev": 2.984, "percent_with_a_gap": 100.0}, "partly_crystallised": false, "strongest_bragg_peak_of_the_cations": 0.267, "closest_pair_across_without_hydrogen": {"atoms": "Se–O", "angstrom": 3.21}, "hydrogens_on_no_anion": 0, "quench_ps": 14.4, "structure_from_learned_potential": {"lattice_angstrom": [[11.424, 0.0, 0.0], [-5.712, 9.894, 0.0], [0.0, 0.0, 23.911]], "sites_fractional": [["W", 0.146, 0.6434, 0.0654], ["Se", 0.8126, 0.3107, 0.9955], ["Se", 0.8117, 0.3105, 0.1347], ["W", 0.3123, 0.9765, 0.0645], ["Se", 0.9796, 0.6437, 0.9957], ["Se", 0.9791, 0.6441, 0.1345], ["W", 0.147, 0.1434, 0.0644], ["Se", 0.8122, 0.8095, 0.996], ["Se", 0.8125, 0.8101, 0.1346], ["W", 0.312, 0.4761, 0.0647], ["Se", 0.9791, 0.1448, 0.9967], ["Se", 0.9797, 0.1443, 0.1338], ["W", 0.4793, 0.8102, 0.0652], ["Se", 0.1457, 0.4775, 0.9954], ["Se", 0.1468, 0.4773, 0.1349], ["W", 0.4784, 0.3095, 0.0639], ["Se", 0.1455, 0.9762, 0.9949], ["Se", 0.1462, 0.9767, 0.1338], ["W", 0.6456, 0.6431, 0.065], ["Se", 0.3123, 0.31, 0.9944], ["Se", 0.3125, 0.3092, 0.1335], ["W", 0.8115, 0.9761, 0.0654], ["Se", 0.4793, 0.6436, 0.9957], ["Se", 0.4784, 0.6423, 0.1341], ["W", 0.6457, 0.1436, 0.065], ["Se", 0.3125, 0.8094, 0.9955], ["Se", 0.3129, 0.8106, 0.1347], ["W", 0.8121, 0.4769, 0.0649], ["Se", 0.4796, 0.1429, 0.9949], ["Se", 0.4783, 0.1436, 0.1338], ["W", 0.9792, 0.8104, 0.0649], ["Se", 0.6464, 0.4773, 0.9951], ["Se", 0.6436, 0.4755, 0.1337], ["W", 0.9795, 0.3124, 0.0653], ["Se", 0.6461, 0.9767, 0.9956], ["Se", 0.6455, 0.9771, 0.1347], ["O", 0.9892, 0.95, 0.494], ["O", 0.8589, 0.7645, 0.649], ["O", 0.3806, 0.1704, 0.7635], ["O", 0.6649, 0.2031, 0.3682], ["O", 0.9153, 0.9101, 0.7484], ["O", 0.6428, 0.7349, 0.5625], ["Hf", 0.4791, 0.053, 0.3155], ["Hf", 0.0022, 0.0481, 0.8088], ["Hf", 0.3916, 0.5491, 0.3043], ["Hf", 0.755, 0.0572, 0.7253], ["Hf", 0.541, 0.8153, 0.5155], ["O", 0.864, 0.4831, 0.4429], ["O", 0.1716, 0.0935, 0.688], ["Hf", 0.6972, 0.0582, 0.4146], ["O", 0.2287, 0.4186, 0.4477], ["O", 0.5213, 0.7209, 0.7891], ["Hf", 0.372, 0.0002, 0.4652], ["O", 0.801, 0.0247, 0.266], ["O", 0.6177, 0.5164, 0.6104], ["O", 0.0772, 0.7661, 0.5361], ["O", 0.4418, 0.459, 0.7789], ["Si", 0.041, 0.3566, 0.327], ["O", 0.6096, 0.647, 0.333], ["Hf", 0.985, 0.6776, 0.4556], ["Hf", 0.4435, 0.8352, 0.7655], ["Hf", 0.0332, 0.3096, 0.74], ["O", 0.2177, 0.3856, 0.6984], ["Hf", 0.2779, 0.2362, 0.3121], ["Hf", 0.8794, 0.7202, 0.7395], ["O", 0.6776, 0.6395, 0.7351], ["O", 0.2901, 0.9004, 0.2837], ["O", 0.415, 0.7346, 0.6029], ["O", 0.9193, 0.3346, 0.2855], ["Hf", 0.1832, 0.554, 0.4091], ["O", 0.9962, 0.2886, 0.5204], ["O", 0.7213, 0.4538, 0.3521], ["Hf", 0.2718, 0.5625, 0.66], ["O", 0.6214, 0.1672, 0.2579], ["O", 0.3326, 0.3846, 0.2576], ["Hf", 0.6583, 0.3473, 0.4308], ["O", 0.2647, 0.0534, 0.5265], ["O", 0.5866, 0.9538, 0.3427], ["O", 0.1916, 0.7175, 0.6308], ["O", 0.1544, 0.8893, 0.4514], ["O", 0.4741, 0.6139, 0.6869], ["O", 0.7391, 0.9016, 0.675], ["O", 0.0833, 0.5629, 0.4888], ["O", 0.125, 0.0276, 0.3491], ["Hf", 0.808, 0.6525, 0.3202], ["O", 0.1982, 0.502, 0.5813], ["O", 0.5363, 0.9449, 0.6986], ["O", 0.4853, 0.7254, 0.2617], ["O", 0.7605, 0.2146, 0.4726], ["O", 0.4184, 0.1883, 0.3116], ["O", 0.0588, 0.4741, 0.6883], ["Hf", 0.0172, 0.7262, 0.6217], ["O", 0.8261, 0.8287, 0.2857], ["O", 0.0841, 0.9374, 0.5959], ["Hf", 0.6343, 0.5417, 0.5226], ["O", 0.8223, 0.6859, 0.4971], ["O", 0.9152, 0.5839, 0.6924], ["O", 0.6201, 0.0013, 0.7971], ["Hf", 0.8208, 0.1162, 0.547], ["O", 0.6625, 0.3502, 0.6685], ["O", 0.3472, 0.0096, 0.6552], ["O", 0.7841, 0.5113, 0.2532], ["Hf", 0.2039, 0.368, 0.5297], ["O", 0.4222, 0.4711, 0.5173], ["O", 0.2778, 0.8493, 0.7787], ["Si", 0.5249, 0.6051, 0.7524], ["O", 0.5856, 0.4743, 0.4405], ["O", 0.0538, 0.4733, 0.7944], ["Hf", 0.0953, 0.6447, 0.7432], ["O", 0.3614, 0.8882, 0.5406], ["Si", 0.1084, 0.9297, 0.5207], ["O", 0.2881, 0.6673, 0.7292], ["Hf", 0.288, 0.1362, 0.6078], ["O", 0.0627, 0.2261, 0.3259], ["O", 0.3791, 0.6327, 0.3811], ["O", 0.9558, 0.1412, 0.6918], ["O", 0.1147, 0.6854, 0.3916], ["O", 0.1446, 0.2388, 0.7882], ["O", 0.1861, 0.4958, 0.3166], ["O", 0.7513, 0.9706, 0.4841], ["O", 0.5276, 0.9497, 0.4563], ["O", 0.008, 0.3857, 0.3892], ["O", 0.8158, 0.9632, 0.3803], ["O", 0.3516, 0.6766, 0.4887], ["Hf", 0.2583, 0.9932, 0.7336], ["O", 0.8233, 0.2543, 0.7142], ["Hf", 0.8861, 0.3978, 0.5167], ["Hf", 0.8177, 0.8411, 0.4517], ["O", 0.9741, 0.6742, 0.796], ["O", 0.484, 0.1877, 0.4514], ["Hf", 0.6567, 0.7139, 0.6423], ["O", 0.0834, 0.8164, 0.7033], ["O", 0.883, 0.1312, 0.7924], ["O", 0.6059, 0.7164, 0.458], ["O", 0.1176, 0.0974, 0.2501], ["O", 0.3502, 0.9609, 0.382], ["O", 0.8105, 0.2678, 0.5893], ["O", 0.0031, 0.7424, 0.2998], ["O", 0.9296, 0.974, 0.8817], ["O", 0.9345, 0.5333, 0.5865], ["Hf", 0.9649, 0.9867, 0.655], ["Hf", 0.9622, 0.0201, 0.3115], ["Hf", 0.1494, 0.8611, 0.3523], ["O", 0.4831, 0.2432, 0.5835], ["O", 0.371, 0.3958, 0.364], ["Hf", 0.3157, 0.292, 0.7392], ["Hf", 0.45, 0.9245, 0.6194], ["O", 0.1971, 0.23, 0.578], ["O", 0.1425, 0.9799, 0.8084], ["Hf", 0.6485, 0.8345, 0.3048], ["Hf", 0.748, 0.3327, 0.2967], ["Hf", 0.437, 0.5238, 0.4324], ["O", 0.6182, 0.9868, 0.5745], ["Si", 0.5506, 0.3576, 0.6314], ["O", 0.9047, 0.0351, 0.5882], ["O", 0.7005, 0.4071, 0.5186], ["Hf", 0.8487, 0.3924, 0.6545], ["O", 0.8991, 0.7542, 0.3956], ["Hf", 0.2252, 0.6825, 0.5468], ["O", 0.4098, 0.3182, 0.6641], ["H", 0.783, 0.0986, 0.2629], ["H", 0.8443, 0.5492, 0.2215], ["H", 0.1072, 0.1445, 0.2187], ["H", 0.2563, 0.8687, 0.2467], ["H", 0.0192, 0.4674, 0.8315], ["H", 0.9254, 0.0184, 0.9152], ["H", 0.1111, 0.8927, 0.8259], ["H", 0.6698, 0.0189, 0.8313]]}, "structure_after_r2scan": {"lattice_angstrom": [[11.424, 0.0, 0.0], [-5.712, 9.894, 0.0], [0.0, 0.0, 23.911]], "sites_fractional": [["W", 0.1056, 0.6061, 0.0636], ["Se", 0.7709, 0.2729, 0.9942], ["Se", 0.7716, 0.2741, 0.1341], ["W", 0.2708, 0.9393, 0.0636], ["Se", 0.938, 0.6065, 0.994], ["Se", 0.939, 0.6072, 0.1324], ["W", 0.1051, 0.1058, 0.0635], ["Se", 0.7701, 0.7728, 0.9944], ["Se", 0.7706, 0.7721, 0.134], ["W", 0.2706, 0.4394, 0.0633], ["Se", 0.9375, 0.1077, 0.9952], ["Se", 0.9388, 0.1073, 0.1336], ["W", 0.4383, 0.7731, 0.0641], ["Se", 0.1041, 0.4396, 0.9936], ["Se", 0.1056, 0.4403, 0.1341], ["W", 0.4379, 0.2727, 0.0634], ["Se", 0.1048, 0.9395, 0.9934], ["Se", 0.1044, 0.9391, 0.1336], ["W", 0.6036, 0.6054, 0.0638], ["Se", 0.2711, 0.2726, 0.9933], ["Se", 0.2718, 0.2734, 0.1327], ["W", 0.7704, 0.9394, 0.0646], ["Se", 0.4378, 0.6066, 0.9938], ["Se", 0.4369, 0.6051, 0.1336], ["W", 0.6048, 0.1063, 0.0644], ["Se", 0.2719, 0.773, 0.9939], ["Se", 0.2714, 0.773, 0.1338], ["W", 0.7702, 0.4394, 0.0636], ["Se", 0.4384, 0.1058, 0.994], ["Se", 0.4371, 0.1061, 0.1338], ["W", 0.938, 0.774, 0.0635], ["Se", 0.6042, 0.4396, 0.9936], ["Se", 0.6031, 0.4386, 0.1337], ["W", 0.9383, 0.2748, 0.0642], ["Se", 0.6049, 0.94, 0.9944], ["Se", 0.604, 0.9394, 0.1346], ["O", 0.0016, 0.9611, 0.4945], ["O", 0.873, 0.7761, 0.6497], ["O", 0.3922, 0.1815, 0.7648], ["O", 0.6753, 0.2134, 0.3689], ["O", 0.9325, 0.9246, 0.747], ["O", 0.6556, 0.747, 0.5632], ["Hf", 0.4869, 0.0598, 0.3154], ["Hf", 0.0123, 0.0554, 0.8099], ["Hf", 0.4009, 0.5565, 0.3036], ["Hf", 0.7674, 0.0696, 0.7251], ["Hf", 0.5536, 0.8264, 0.5162], ["O", 0.8764, 0.4946, 0.4443], ["O", 0.1857, 0.1067, 0.6882], ["Hf", 0.7083, 0.0689, 0.4146], ["O", 0.239, 0.4315, 0.448], ["O", 0.5367, 0.7338, 0.7897], ["Hf", 0.3849, 0.0112, 0.4656], ["O", 0.8077, 0.0316, 0.2663], ["O", 0.63, 0.5286, 0.6108], ["O", 0.0888, 0.7778, 0.5367], ["O", 0.4558, 0.4713, 0.7796], ["Si", 0.0482, 0.3662, 0.3252], ["O", 0.6178, 0.6558, 0.3355], ["Hf", 0.9958, 0.6885, 0.4564], ["Hf", 0.458, 0.8473, 0.7664], ["Hf", 0.0474, 0.3202, 0.7401], ["O", 0.2314, 0.3964, 0.6988], ["Hf", 0.2892, 0.2444, 0.3129], ["Hf", 0.8948, 0.7329, 0.7402], ["O", 0.6929, 0.6527, 0.7359], ["O", 0.2965, 0.9121, 0.2841], ["O", 0.4281, 0.7465, 0.6039], ["O", 0.9263, 0.3476, 0.2844], ["Hf", 0.1912, 0.5624, 0.4078], ["O", 0.0091, 0.3001, 0.5214], ["O", 0.7354, 0.466, 0.354], ["Hf", 0.2862, 0.5737, 0.6608], ["O", 0.6286, 0.1745, 0.2585], ["O", 0.3446, 0.3919, 0.2578], ["Hf", 0.6702, 0.3584, 0.4315], ["O", 0.2787, 0.0649, 0.5276], ["O", 0.5956, 0.963, 0.3439], ["O", 0.2044, 0.7283, 0.6318], ["O", 0.1666, 0.9012, 0.4525], ["O", 0.4888, 0.626, 0.6877], ["O", 0.7532, 0.9136, 0.6754], ["O", 0.0954, 0.5734, 0.4891], ["O", 0.1342, 0.039, 0.3501], ["Hf", 0.8192, 0.6627, 0.3206], ["O", 0.2133, 0.5135, 0.5819], ["O", 0.5486, 0.9531, 0.6989], ["O", 0.4972, 0.7329, 0.2614], ["O", 0.7732, 0.2253, 0.4733], ["O", 0.4316, 0.1999, 0.314], ["O", 0.0737, 0.4857, 0.6882], ["Hf", 0.0306, 0.7387, 0.622], ["O", 0.8342, 0.8368, 0.2864], ["O", 0.0977, 0.9495, 0.5965], ["Hf", 0.6449, 0.552, 0.5226], ["O", 0.8324, 0.6968, 0.497], ["O", 0.9308, 0.5969, 0.6928], ["O", 0.6333, 0.0149, 0.7972], ["Hf", 0.8326, 0.1273, 0.5471], ["O", 0.6792, 0.3662, 0.669], ["O", 0.3608, 0.022, 0.6558], ["O", 0.7844, 0.5189, 0.2539], ["Hf", 0.2163, 0.3793, 0.5299], ["O", 0.4333, 0.4832, 0.5176], ["O", 0.2922, 0.8619, 0.7775], ["Si", 0.5401, 0.6175, 0.7531], ["O", 0.5948, 0.4834, 0.4413], ["O", 0.0655, 0.4838, 0.794], ["Hf", 0.1111, 0.6579, 0.7428], ["O", 0.3727, 0.8979, 0.5414], ["Si", 0.1221, 0.942, 0.5208], ["O", 0.3032, 0.6777, 0.7304], ["Hf", 0.3023, 0.1491, 0.6085], ["O", 0.0673, 0.2345, 0.3234], ["O", 0.3878, 0.6425, 0.3807], ["O", 0.9687, 0.1548, 0.6907], ["O", 0.1253, 0.6967, 0.3926], ["O", 0.1562, 0.2474, 0.7884], ["O", 0.1951, 0.5039, 0.3156], ["O", 0.7637, 0.9819, 0.4846], ["O", 0.5396, 0.961, 0.4573], ["O", 0.0162, 0.3945, 0.388], ["O", 0.8261, 0.9734, 0.3808], ["O", 0.3649, 0.6876, 0.49], ["Hf", 0.2711, 0.0056, 0.7336], ["O", 0.837, 0.2668, 0.7146], ["Hf", 0.8992, 0.409, 0.5172], ["Hf", 0.83, 0.8533, 0.4522], ["O", 0.9916, 0.6886, 0.7962], ["O", 0.4954, 0.1983, 0.4522], ["Hf", 0.6714, 0.7258, 0.6428], ["O", 0.0973, 0.8287, 0.7033], ["O", 0.8956, 0.1392, 0.7915], ["O", 0.6176, 0.7272, 0.4587], ["O", 0.1308, 0.1044, 0.2505], ["O", 0.3599, 0.9708, 0.3828], ["O", 0.8239, 0.2795, 0.5901], ["O", 0.0136, 0.7521, 0.3001], ["O", 0.9229, 0.9618, 0.8768], ["O", 0.9497, 0.5456, 0.5868], ["Hf", 0.9783, 0.9999, 0.655], ["Hf", 0.9725, 0.0298, 0.3102], ["Hf", 0.1584, 0.8723, 0.3535], ["O", 0.4979, 0.2561, 0.5843], ["O", 0.3778, 0.4043, 0.3646], ["Hf", 0.3286, 0.3035, 0.7405], ["Hf", 0.4623, 0.9357, 0.6196], ["O", 0.2106, 0.2419, 0.5785], ["O", 0.1542, 0.9896, 0.809], ["Hf", 0.6575, 0.8431, 0.3058], ["Hf", 0.7535, 0.3416, 0.297], ["Hf", 0.4476, 0.5359, 0.4321], ["O", 0.6308, 0.9997, 0.5749], ["Si", 0.5648, 0.3706, 0.6324], ["O", 0.9163, 0.0457, 0.588], ["O", 0.7127, 0.4188, 0.5191], ["Hf", 0.8643, 0.4052, 0.6551], ["O", 0.9132, 0.7666, 0.3962], ["Hf", 0.237, 0.692, 0.5471], ["O", 0.4243, 0.3302, 0.6654], ["H", 0.7895, 0.1051, 0.2612], ["H", 0.8425, 0.5538, 0.2214], ["H", 0.1283, 0.1526, 0.2179], ["H", 0.2578, 0.88, 0.2476], ["H", 0.0274, 0.4769, 0.8305], ["H", 0.879, 0.9483, 0.9122], ["H", 0.1231, 0.9011, 0.8253], ["H", 0.6856, 0.0388, 0.8312]]}, "definitions": "The barrier for holes is the channel's valence edge less the insulator's, and that for electrons is the insulator's conduction edge less the channel's. By our own rule, the glass's valence edge passes over one filled level for every 20 anions, which in oxides usually puts it 0.2 to 0.7 eV under the highest, and with nitrogen can put it further. Its conduction edge passes over up to as many empty levels that are spread over fewer than ten atoms.", "run_times": ["r²SCAN and HSE06 on the channel in our DFT code, 2 runs (3 to 12 atoms): 24 to 45 s each on 16 vCPUs (AMD EPYC, Intel Xeon).", "melt, quench and vibrations of the glass with PET-MAD, 6 runs (99 atoms): 1,576 to 2,757 s each on 4 vCPUs (AMD EPYC).", "r²SCAN relaxation of the glass in our DFT code, 6 runs (99 atoms): 158 to 299 s each on 16 vCPUs (AMD EPYC, Intel Xeon).", "levels of the glass in our DFT code, once with HSE06 and twice with dielectric-dependent PBE0, 6 runs (99 atoms): 419 to 753 s each on 16 vCPUs (AMD EPYC, Intel Xeon).", "melt and quench of the film with PET-MAD, 16 runs (132 atoms): 830 to 1,833 s each on 4 vCPUs (AMD EPYC, Intel Xeon).", "relaxation of the sheet on the film with PET-MAD and D3, 16 runs (168 atoms): 453 to 750 s each on 4 vCPUs (AMD EPYC).", "r²SCAN+rVV10 relaxation of the stack in our DFT code, 16 runs (168 atoms): 106 to 596 s each on 16 vCPUs (AMD EPYC, Intel Xeon)."]}